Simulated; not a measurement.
{"formula": "Sb2S6O21", "space_group": "P-1", "property": "orbital make-up of the electronic states", "method": {"name": "r²SCAN+rVV10, with Löwdin's projections of the states", "program": "our DFT code", "known_error": "In our tests on 61 crystals, our DFT code and VASP agreed within 0.05 eV on a centre and 1 point on a share nine times in ten, but another choice of orbitals often changes a share by 10 to 60% of itself, and typically moves a centre by 0.1 eV, or by 0.3 for an early metal's d and 0.7 for a metal's p."}, "notes": ["Our DFT code projects the states on free atoms' orbitals, made orthogonal by Löwdin's method, and our own script averages over energy, so counts and shares are approximate.", "A shell's centre is the mean energy of the middle 80% of its filled states, over all its element's atoms, and its marks are the means around their 10% and 90% points. Its count includes its share of the bonds, so a formally empty shell has one too.", "Energies are from the valence-band top, and states are counted down to −12 eV, or −17 for Sb 5s. A shell may have gaps between its marks, so its centre is a mean and needn't be a level. Weight in a distant band can pull a mark far out, and the centre too.", "The shares of the highest filled and the lowest empty state are means over any states that are degenerate with them. Those within 0.3 eV can differ, since a flatter band nearby can outweigh that state.", "The rest of the states lies in shells that aren't named, such as most elements' outer s, or in no orbital, as between the atoms.", "These states are calculated without spin–orbit coupling, which would split Sb 5p.", "The remaining notes are on the crystal's structure and ground state.", "The gap in r²SCAN+rVV10 is typically 20 to 30% too narrow, by our tests.", "With spin–orbit coupling a gap in r²SCAN+rVV10 is usually too narrow, so it needn't be nearer the real one than the gap without."], "caution": "Some of these results are doubtful; see the notes after them.", "structure": {"cell": {"a": 6.625, "b": 9.602, "c": 12.172, "alpha": 87.78, "beta": 83.79, "gamma": 83.77}, "sites": [["Sb", "2i", 0.211, 0.4079, 0.2856], ["Sb", "2i", 0.2356, 0.0819, 0.7436], ["S", "2i", 0.0878, 0.3231, 0.9243], ["S", "2i", 0.1097, 0.7005, 0.4563], ["S", "2i", 0.2863, 0.0247, 0.2078], ["S", "2i", 0.3464, 0.4357, 0.7556], ["S", "2i", 0.4301, 0.8091, 0.9096], ["S", "2i", 0.4722, 0.7721, 0.5469], ["O", "2i", 0.0026, 0.2937, 0.4357], ["O", "2i", 0.0548, 0.3405, 0.0404], ["O", "2i", 0.0667, 0.6255, 0.1454], ["O", "2i", 0.0818, 0.8239, 0.3876], ["O", "2i", 0.0891, 0.5694, 0.4009], ["O", "2i", 0.1129, 0.9655, 0.176], ["O", "2i", 0.1753, 0.1752, 0.8983], ["O", "2i", 0.2331, 0.5619, 0.7216], ["O", "2i", 0.2485, 0.1334, 0.2879], ["O", "2i", 0.272, 0.8993, 0.8556], ["O", "2i", 0.287, 0.4109, 0.8865], ["O", "2i", 0.299, 0.311, 0.7024], ["O", "2i", 0.3269, 0.8427, 0.6272], ["O", "2i", 0.3511, 0.6753, 0.4738], ["O", "2i", 0.3797, 0.7828, 0.0238], ["O", "2i", 0.3799, 0.092, 0.0929], ["O", "2i", 0.4093, 0.1442, 0.5287], ["O", "2i", 0.4009, 0.3499, 0.4057], ["O", "2i", 0.4305, 0.562, 0.2495], ["O", "2i", 0.448, 0.9139, 0.2375], ["O", "2i", 0.4889, 0.311, 0.1562]], "relaxed_in": "r²SCAN+rVV10", "starting_structure": "a measured one from the Crystallography Open Database"}, "values": {"filled_shells": {"Sb 5s": {"electrons_per_atom": 1.8, "centre_eV": -5.64, "lower_mark_eV": -11.0, "upper_mark_eV": -0.4}, "Sb 5p": {"electrons_per_atom": 1.3, "centre_eV": -5.46, "lower_mark_eV": -9.2, "upper_mark_eV": -1.1}, "S 3p": {"electrons_per_atom": 1.3, "centre_eV": -6.59, "lower_mark_eV": -10.8, "upper_mark_eV": -3.1}, "O 2p": {"electrons_per_atom": 4.8, "centre_eV": -3.25, "lower_mark_eV": -7.7, "upper_mark_eV": -0.8}}, "shares_within_0.3_eV_of_the_valence_band_top_percent": {"O 2p": 82, "Sb 5s": 12, "Sb 5p": 3, "S 3p": 1, "the rest": 2}, "shares_within_0.3_eV_of_the_conduction_band_bottom_percent": {"Sb 5p": 59, "O 2p": 12, "S 3p": 6, "the rest": 23}, "shares_of_the_highest_filled_state_percent": {"O 2p": 78, "Sb 5s": 15, "Sb 5p": 4, "S 3p": 1, "the rest": 2}, "shares_of_the_lowest_empty_state_percent": {"Sb 5p": 57, "O 2p": 12, "S 3p": 8, "the rest": 23}}, "ground_state": {"method": "r²SCAN+rVV10", "program": "our DFT code", "energy_above_hull_meV_per_atom": 0, "magnetic_order": "none"}, "notes_on_the_results": {"notes": ["What a shell has below the lowest energy that is counted, as in the 2s bands of N, O and F, is left out, so its count can be short. That limit may run through a band here, so the marks and centres of S 3p may depend on it.", "The remaining notes are on the crystal's structure and ground state.", "The ground state's band edges weren't searched for again with spin–orbit coupling, so its gap with that may be too wide."]}, "run_times": {"this_property": ["Our DFT code, r²SCAN+rVV10 single point with density of states (58 atoms, 36 k-points, 270-point k-mesh for the density of states): 4.4 min on 16 vCPUs (AMD EPYC)."]}}